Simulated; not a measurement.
{"formula": "KBa3NbO6", "space_group": "R-3c", "property": "refractive index and optical absorption", "method": {"name": "r²SCAN by independent particles, moved to HSE06's gap, without excitons, local fields, phonons or spin–orbit coupling", "program": "dft", "known_error": "In our tests on 54 crystals with direct gaps over 1.2 eV, it missed the refractive index measured below the gap by 3% on average, while Abbe numbers were about a quarter too high, and absorption near the edge was often only half the measured."}, "notes": ["The onsets share the error of HSE06's gap. In our tests on 35 oxides of early transition metals to which it gave over 4 eV, HSE06's gap was always wider than the measured one, mostly an edge of absorption, by 1.0 eV on average.", "Coordinates of k are in the reciprocal axes of the conventional cell.", "The remaining notes are on the crystal's structure and ground state.", "In a wide-gap oxide of Ti, V, Nb, Ta, Mo or W, the gap in r²SCAN is typically 0 to 15% below the measured edge of absorption, by our tests."], "structure": {"cell": {"a": 10.199, "c": 12.734}, "sites": [["K", "6a", 0, 0, 0.25], ["Ba", "18e", 0.3547, 0, 0.25], ["Nb", "6b", 0, 0, 0], ["O", "36f", 0.0211, 0.1726, 0.4096]], "relaxed_in": "r²SCAN", "starting_structure": "a guess, made by putting other elements into another crystal's structure, and relaxing or resizing it with learned potentials"}, "values": {"refractive_index_at_long_wavelengths": 1.97, "electronic_permittivity": 3.89, "refractive_index_at_589_nm": 2.02, "refractive_index_at_589_nm_by_polarisation": {"across c": 2.03, "along c": 2.0}, "birefringence_at_long_wavelengths": 0.022, "birefringence_at_589_nm": 0.024, "abbe_number": 29, "onset_of_direct_absorption_at_1_per_μm_eV": 4.87, "onset_above_band_gap_eV": 0.11, "onset_of_direct_absorption_at_10_per_μm_eV": 5.03, "direct_absorption_at_589_nm_per_μm": 0, "efficiency_of_an_ideal_solar_cell_0.5_μm_thick_by_direct_absorption_percent": 0.0}, "ground_state": {"method": "r²SCAN", "program": "dft", "energy_above_hull_meV_per_atom": 0, "magnetic_order": "none"}, "notes_on_the_results": {"notes": ["Every transition is moved up by 1.03 eV, which makes the least direct gap 4.77 eV, as in HSE06. That is also its band gap, to within 0.02 eV.", "The transition across r²SCAN's least direct gap, at the zone-boundary point k = (0, 0.5, 1), is forbidden or nearly so: its Kane energy 2|p|²/m is under 0.01 eV. The first transition at that point whose mean Kane energy is 1 eV or more lies 1.09 eV higher.", "The polarisations' onsets lie close together: their spread, from where one reaches 1 per μm to where all do, is 0.05 eV.", "Up to 12 eV, the mean ε₂, smoothed by 0.1 eV, has peaks of 5.1 at 6.1 eV, 4.5 at 9.0 eV and 4.7 at 10.2 eV."]}, "run_times": {"this_property": ["HSE06 single point with band energies (22 atoms, 3×3×3 k-mesh, bands at 4 k-points): 26 s on 16 vCPUs (AMD EPYC).", "r²SCAN single point with independent-particle optics (22 atoms, 54 k-points, 205 bands, k·p interpolation between the k-points): 1.7 min on 4 vCPUs (Intel Xeon).", "r²SCAN single point with independent-particle optics (22 atoms, 54 k-points, 1 k-point for the optics, 82 empty bands): 27 s on 4 vCPUs (Intel Xeon).", "Together these used 15 vCPU-minutes."]}}